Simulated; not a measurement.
{"film": "amorphous CaMgSi₂O₆", "guest": "Al", "charge": "0", "method": "Plane-wave PAW DFT in our DFT code, at Γ, in fixed periodic cells with one added atom of the guest. Many starts were proposed by a learned potential, and r²SCAN found every structure here, with a cutoff of 330 eV, coarse grids and a held total spin. Energies are single points at those structures, with a free spin and the program's search for lower electronic states, in r²SCAN, r²SCAN+rVV10 and PBEsol at 570 eV, and in HSE06 and DD-PBE0 at 510 eV. (The cutoffs are smooth, and the program's warnings quote their upper ends, 10% higher.) Another method may prefer another site, spin or path than r²SCAN's. DD-PBE0 is PBE0 with 1/ε∞ of exact exchange, here 0.38. A full shell with a wide gap was tested for a magnetic state only in r²SCAN. There is no spin–orbit coupling, and no thermal or zero-point term. A cell's highest filled and lowest empty Kohn–Sham levels are given where they lie at the guest, shifted for its images, which can put them outside the gap.", "cells": "The film is modelled by 6 periodic cells, with no surface, which were chosen from 8 for a low energy, a wide gap and few dangling bonds. First the learned potential PET-MAD-S 1.6 quenched them from the melt at a median rate of about 70 K/ps, with springs to keep hot anions from pairing. r²SCAN, in an earlier build of our DFT code, then aged each by keeping whichever of over 100 local disturbances lowered it, and r²SCAN+rVV10 relaxed it to zero stress. This record uses 2 of them.", "check_against_measurements": "This film and charge haven't been checked. In the method's main check, which it missed, singly charged ions' barriers in SiO₂ and As₂Se₃ were about a quarter too low. Six looser comparisons were from 56% too low to 31% too high, and four disputed or doubtful measurements were missed by factors of 2 to 9.", "known_errors": "Cells' barriers scatter by a median 21% of their mean. A missed chain leaves a barrier too high, and a missed site too low. Searched twice as hard from another seed, 11 barriers under 2.8 eV moved by a mean of 7% (37% at worst). Higher ones are usually too high: 11 moved by a mean of 12% (39% at worst), mostly downwards. The RPA, at r²SCAN's structures, differed from 113 full shells' barriers by a mean of 4%, and VASP's r²SCAN from 14 barriers by 1%. In cells four times as large, 9 barriers at charge +1 moved by a mean of 1.4%, and 3 other saddles weren't found again. Real films have rarer and deeper traps, and other defects, than a few small cells do.", "film_alone": {"atoms_in_a_cell": {"Ca": 11, "Mg": 11, "O": 66, "Si": 22}, "density_g_per_cm3": 2.88, "r²SCAN_permittivity_at_Γ_as_a_median_of_three_cells": {"static": 7.91, "optical": 2.63}, "gap_at_Γ_eV": {"r²SCAN": 4.8, "r²SCAN+rVV10": 4.7, "PBEsol": 4.13, "HSE06": 5.9, "DD-PBE0": 7.95}}, "definitions": "A cell's barrier is the highest top on the lowest chain of hops found that takes the guest from its lowest site to a site at least 10 Å away, and counts from the lowest site. The search, in r²SCAN, pulled the guest from the low sites in many directions, ran elastic bands between some of them, converged the saddles that mattered, and relaxed to both sides of each. The other methods were run only at the first site and r²SCAN's one or two highest tops, so they can miss their own highest. It's that atom's own barrier, with no field and no other defect. The charge is the whole cell's, and the barrier has no correction for its images. The film's strain energy is that of its atoms as they stand, with the guest taken away, over the untouched film. Its lasting change compares the last site with the first, each emptied and relaxed. Two of the film's atoms count as bonded up to 0.33 Å over their covalent radii's sum, unless both are Si, Ge, B or P and they share two or more N, O or C neighbours. A bond is listed as broken or made only if their distance also changes by over 0.5 Å, and a metal's contacts with metals, Si or Ge aren't listed.", "this_charge's_mean_energy_over_the_stablest_at_mid-gap_eV": {"r²SCAN": 3.76, "HSE06": 4.83}, "mean_barrier_eV": {"r²SCAN": 3.88, "r²SCAN+rVV10": 3.86, "PBEsol": 3.39, "HSE06": 3.77, "DD-PBE0": 3.85}, "methods_spread_percent_of_r²SCAN's": 13, "methods_agree_on_the_cells'_order": false, "rates": {"about": "log₁₀ of the rate a second of such a move, from each method's mean barrier, with an assumed prefactor of 10¹³ a second, no field, and the film and the charge unchanged. An error of 0.2 eV is 1.5 powers of ten at 400 °C.", "100 °C": {"r²SCAN": -39.4, "r²SCAN+rVV10": -39.1, "PBEsol": -32.8, "HSE06": -37.9, "DD-PBE0": -39.0, "r²SCAN's_slowest_and_fastest_cells": [-39.8, -39.1]}, "400 °C": {"r²SCAN": -16.0, "r²SCAN+rVV10": -15.9, "PBEsol": -12.4, "HSE06": -15.2, "DD-PBE0": -15.8, "r²SCAN's_slowest_and_fastest_cells": [-16.3, -15.9]}}, "by_cell": {"cell 1": {"search": "11 paths that a learned potential proposed, 412 pulls (77 of them drawing together atoms of the film that had lost a bond) and 24 bands met 336 sites and 60 converged saddles, in 24,655 force calls, of which the last 8,096 gained little or nothing.", "barrier_eV": {"r²SCAN": 3.91, "r²SCAN+rVV10": 3.87, "PBEsol": 3.35, "HSE06": 3.81, "DD-PBE0": 3.84}, "r²SCAN": {"lowest_site": {"film's_bonds_changed": {"broken": {"Ca–O": 2, "Mg–O": 4, "Si–O": 4}, "made": {"Ca–O": 3, "Mg–O": 3, "Si–O": 1, "Si–Si": 1}}, "neighbours_Å": "O 1.72, O 1.76, O 1.78, O 1.78", "cell's_moment_μB": 1.0, "guest's_Hirshfeld_moment_μB": 0.04, "highest_filled_level": {"over_the_film's_valence_edge_eV": 3.04, "share_on_the_guest": 0.01}, "film's_strain_energy_eV": 12.2, "atoms_within_3.6_Å_of_the_guest_xyz": "O 0.57 -1.60 -0.30; O -0.51 0.69 -1.54; O -1.50 -0.01 0.95; O 1.14 0.96 0.97; Si 0.70 0.62 2.57; Si -2.85 0.35 0.20; Si -1.50 1.90 -1.81; Si 1.90 -2.47 0.09; O -2.61 1.84 -0.54; O -3.24 -0.72 -0.93"}, "highest_top": {"distance_from_the_lowest_site_Å": 4.0, "film's_bonds_changed_since_then": {"broken": {"Ca–O": 9, "Mg–O": 7, "Si–O": 1, "Si–Si": 1}, "made": {"Ca–O": 7, "Mg–O": 11, "Si–O": 3}}, "neighbours_Å": "O 1.70, O 1.78, O 1.78, O 2.12, O 2.14", "guest's_Bader_charge_e": 2.6, "cell's_moment_μB": 1.0, "film's_strain_energy_eV": 15.3, "atoms_within_3.6_Å_of_the_guest_xyz": "O -0.62 1.48 -0.56; O 0.20 -0.15 1.77; O 0.59 -1.31 -1.06; O 2.07 0.44 -0.19; O -1.77 -1.15 -0.35; Si -0.81 -2.13 -1.27; Mg 2.32 -0.29 1.68; Si 0.21 -1.32 2.97; Si -1.25 2.82 -1.10; Ca 2.82 -1.83 -1.20"}, "hops": [{"top_eV": 2.11, "neighbours_at_the_top_Å": "O 1.70, O 1.73, O 1.77", "next_site_eV": 0.44, "neighbours_there_Å": "O 1.72, O 1.73, O 1.74, O 1.81", "guest_moves_Å": 1.4, "film's_largest_move_Å": 1.8, "lesser_sites_passed": 1}, {"top_eV": 3.91, "neighbours_at_the_top_Å": "O 1.70, O 1.78, O 1.78, O 2.12, O 2.14", "next_site_eV": 1.79, "neighbours_there_Å": "O 1.69, O 1.73, O 1.74, O 1.83", "guest_moves_Å": 3.0, "film's_largest_move_Å": 2.3, "lesser_sites_passed": 5}, {"top_eV": 2.91, "neighbours_at_the_top_Å": "O 1.74, O 1.74, O 1.84", "next_site_eV": 1.54, "neighbours_there_Å": "O 1.80, O 1.83, O 1.91, O 1.91", "guest_moves_Å": 1.9, "film's_largest_move_Å": 2.1, "lesser_sites_passed": 2}, {"top_eV": 3.04, "neighbours_at_the_top_Å": "O 1.81, O 1.86, O 1.93", "next_site_eV": 2.07, "neighbours_there_Å": "O 1.80, O 1.81, O 1.81, Ca 3.41", "guest_moves_Å": 4.4, "film's_largest_move_Å": 1.4, "lesser_sites_passed": 4}, {"top_eV": 3.29, "neighbours_at_the_top_Å": "O 1.87, O 1.92, O 1.93", "next_site_eV": 1.87, "neighbours_there_Å": "O 1.82, O 1.87, O 1.90, Si 2.55", "guest_moves_Å": 1.7, "film's_largest_move_Å": 2.0, "lesser_sites_passed": 1}, {"top_eV": 2.7, "neighbours_at_the_top_Å": "O 1.82, O 1.85, Si 2.39, Ca 3.19", "next_site_eV": 2.29, "neighbours_there_Å": "O 1.83, O 1.83, Si 2.38, Ca 3.04", "guest_moves_Å": 1.1, "film's_largest_move_Å": 1.7, "lesser_sites_passed": 2}], "film's_bonds_changed_at_the_end": {"broken": {"Ca–O": 4, "Mg–O": 3, "Si–O": 1, "Si–Si": 1}, "made": {"Ca–O": 1, "Mg–O": 5, "Si–O": 4}}, "lasting_change_in_the_film_eV": -2.37}}, "cell 2": {"search": "616 pulls (222 of them drawing together atoms of the film that had lost a bond) and 25 bands met 397 sites and 23 converged saddles, in 30,306 force calls, of which the last 7,883 gained little or nothing.", "barrier_eV": {"r²SCAN": 3.86, "r²SCAN+rVV10": 3.85, "PBEsol": 3.44, "HSE06": 3.73, "DD-PBE0": 3.86}, "r²SCAN": {"lowest_site": {"film's_bonds_changed": {"broken": {"Ca–O": 4, "Mg–O": 4, "Si–O": 5}, "made": {"Ca–O": 5, "Mg–O": 6, "Si–O": 2}}, "neighbours_Å": "O 1.70, O 1.74, O 1.74, O 1.85", "guest's_Bader_charge_e": 2.58, "cell's_moment_μB": 1.0, "guest's_Hirshfeld_moment_μB": 0.02, "film's_strain_energy_eV": 11.44, "atoms_within_3.6_Å_of_the_guest_xyz": "O 0.80 1.32 -0.72; O -1.44 -0.12 0.98; O -0.57 -1.26 -1.06; O 1.41 -0.84 0.84; Mg 0.91 -2.45 -0.36; Mg -2.54 -1.30 -0.31; Si 2.34 1.72 -0.68; O 0.62 2.05 2.25; Si -1.84 -0.20 2.52; Si 3.07 -0.71 0.74; Mg -0.08 -1.24 -3.00; O 3.37 0.49 -0.36; O 1.58 -2.22 -2.14; O -2.13 2.69 0.52"}, "highest_top": {"distance_from_the_lowest_site_Å": 3.5, "film's_bonds_changed_since_then": {"broken": {"Ca–O": 5, "Mg–O": 8, "Si–O": 3, "Si–Si": 1}, "made": {"Ca–O": 9, "Mg–O": 5, "Si–O": 5}}, "neighbours_Å": "O 1.87, O 1.91, O 2.11, Si 2.32, Mg 2.74", "guest's_Bader_charge_e": 1.63, "cell's_moment_μB": 1.0, "guest's_Hirshfeld_moment_μB": 0.3, "highest_filled_level": {"over_the_film's_valence_edge_eV": 3.38, "share_on_the_guest": 0.26}, "film's_strain_energy_eV": 6.25, "atoms_within_3.6_Å_of_the_guest_xyz": "O 0.95 1.18 1.10; O -1.10 -0.01 1.56; O 1.49 -1.39 0.55; Si 0.84 1.24 -1.77; Si 0.10 0.72 2.42; O 1.72 -0.41 -1.92; Mg -2.37 -0.94 -1.01; O -2.59 1.05 -0.59; Si 2.51 -1.26 -0.84; O -0.51 2.66 -1.40; O -1.72 -2.66 0.03; Si 1.31 -1.94 2.17; O 1.09 -0.49 3.04; Mg -1.84 -1.79 2.16; Si -2.05 2.20 -1.57; O 2.12 2.20 -1.76; Mg -0.03 -3.41 -1.05"}, "hops": [{"top_eV": 2.47, "neighbours_at_the_top_Å": "O 1.68, O 1.74, O 1.82, O 2.23, O 2.23, Mg 2.37", "next_site_eV": 0.5, "neighbours_there_Å": "O 1.72, O 1.76, O 1.84, Si 2.41", "guest_moves_Å": 2.1, "film's_largest_move_Å": 1.2, "lesser_sites_passed": 3}, {"top_eV": 1.88, "top_is": "the highest point of a pull or a band, as no saddle converged", "neighbours_at_the_top_Å": "O 1.72, O 1.77, O 1.91, Si 2.31", "next_site_eV": 0.63, "neighbours_there_Å": "O 1.74, O 1.75, O 1.77, Si 2.45", "guest_moves_Å": 0.4, "film's_largest_move_Å": 0.9}, {"top_eV": 3.7, "neighbours_at_the_top_Å": "O 1.74, O 1.74, O 1.86, O 1.92, Si 2.54", "next_site_eV": 1.06, "neighbours_there_Å": "O 1.77, O 1.81, Si 2.51, Mg 2.96", "guest_moves_Å": 2.7, "film's_largest_move_Å": 3.2, "lesser_sites_passed": 6}, {"top_eV": 3.86, "neighbours_at_the_top_Å": "O 1.87, O 1.91, O 2.11, Si 2.32, Mg 2.74", "next_site_eV": 1.54, "neighbours_there_Å": "O 1.72, O 1.75, O 1.76, Ca 3.01", "guest_moves_Å": 3.5, "film's_largest_move_Å": 2.2, "lesser_sites_passed": 3}, {"top_eV": 3.82, "neighbours_at_the_top_Å": "O 1.82, O 1.87, O 1.92, Ca 2.86, Ca 3.07", "next_site_eV": 0.45, "neighbours_there_Å": "O 1.74, O 1.74, O 1.74, O 1.79", "guest_moves_Å": 4.5, "film's_largest_move_Å": 1.8, "lesser_sites_passed": 9}, {"top_eV": 3.45, "neighbours_at_the_top_Å": "O 1.72, O 1.78, O 1.81, O 1.89", "next_site_eV": 1.99, "neighbours_there_Å": "O 1.75, O 1.82, O 1.86, O 1.91, O 1.93", "guest_moves_Å": 2.3, "film's_largest_move_Å": 2.5, "lesser_sites_passed": 2}], "film's_bonds_changed_at_the_end": {"broken": {"Ca–O": 5, "Mg–O": 7, "Si–O": 4}, "made": {"Ca–O": 6, "Mg–O": 7, "Si–O": 5}}, "lasting_change_in_the_film_eV": 0.79}}}, "doubts": ["Some of these results are doubtful; see the notes after them."], "notes_on_the_results": {"doubts": ["At the highest top in cell 1, in r²SCAN, r²SCAN+rVV10, PBEsol, HSE06 and DD-PBE0, an electron lies in the film, away from the guest.", "At the lowest site in cell 2, in r²SCAN, r²SCAN+rVV10, PBEsol and HSE06, an electron lies in the film, away from the guest.", "At the lowest site in cell 2, in DD-PBE0, much of the spin lies in the film, away from the guest.", "In cell 2 the guest leaves the film damaged, so a lower way probably exists, which may be a collective one."]}, "run_times": ["further relaxations at one charge, in r²SCAN at the searches' cutoff, in our DFT code, 2 runs (111 atoms): 108 to 127 s each on one H200.", "a stretch of the search for hops, in r²SCAN at the searches' cutoff, in our DFT code, 5 runs (111 atoms): 783 to 4,231 s each on one H200.", "searches for saddles and their ends with a learned potential, and not DFT, 4 runs (111 atoms): 942 to 998 s each on one shared H100.", "saddles from proposed paths, in r²SCAN at the searches' cutoff, in our DFT code (111 atoms): 497 s on one H200.", "bands that could complete a lower chain, in r²SCAN at the searches' cutoff, in our DFT code (111 atoms): 90 s on one H100.", "single points in r²SCAN, with the search for lower states, in our DFT code, 8 runs (110 to 111 atoms): 103 to 901 s each on 8 vCPUs (AMD EPYC).", "single points in r²SCAN, then r²SCAN+rVV10, then PBEsol, with the search for lower states, in our DFT code, 5 runs (111 atoms): 234 to 323 s each on 8 vCPUs (AMD EPYC, Intel Xeon).", "single points in HSE06, then DD-PBE0, with the search for lower states, in our DFT code, 5 runs (111 atoms): 21 to 34 s each on one H200.", "relaxations of the film with the guest taken out, in r²SCAN at the searches' cutoff, in our DFT code, 2 runs (110 atoms): 555 to 770 s each on 4 vCPUs (AMD EPYC)."]}